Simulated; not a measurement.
{"formula": "Zn2Al3CrO8", "space_group": "R-3m", "property": "magnetic ground state among collinear orders", "method": {"name": "r²SCAN+U (U = 1 eV on Cr)", "program": "dft", "known_error": "On oxides and halides with a U in our tests, it told rightly whether a magnet has a net moment or is an antiferromagnet in 158 of 184, missed measured ordered moments by 0.3 μB on average, and gave an order to 10 of 11 that really have none. Its competing phases and elements may have used one too. Put on one zero, their energies agreed within 0.13 meV per atom in nine of ten, but about one magnetic run in fifty ended in another state."}, "notes": ["The moments are spins alone, and a site's is that within a sphere whose radius is about 0.4 of its atom's shortest bond.", "In our tests on oxides, the gap in r²SCAN with a U missed measured ones by 0.5 eV on average, and was about as often too wide as too narrow."], "caution": "Some of these results are doubtful; see the notes after them.", "values": {"magnetic_order": "antiferromagnetic", "kind_of_order_is_decided_in_this_method": true, "net_moment_μB_per_formula_unit": 0.0, "site_moments_μB": {"Cr": [2.45, -2.45]}, "list_of_orders": [{"order": "the ground state's order (spins opposed in 2/3 of the Cr–Cr pairs at 5.73 Å and 2/3 at 5.79 Å)", "energy_meV_per_magnetic_atom": -1.9}, {"order": "spins opposed in none of the Cr–Cr pairs at 5.73 Å and all at 5.79 Å", "energy_meV_per_magnetic_atom": -1.5}, {"order": "spins opposed in 2/3 of the Cr–Cr pairs at 5.73 Å and 1/3 at 5.79 Å", "energy_meV_per_magnetic_atom": -1.3}, {"order": "parallel spins", "energy_meV_per_magnetic_atom": 0}]}, "structure": {"cell": {"a": 5.728, "c": 14.258}, "sites": [["Zn", "6c", 0, 0, 0.3739], ["Al", "9d", 0.5, 0, 0.5], ["Cr", "3a", 0, 0, 0], ["O", "6c", 0, 0, 0.2362], ["O", "18h", 0.1505, 0.8495, 0.0917]], "relaxed_in": "r²SCAN+U (U = 1 eV on Cr)", "starting_structure": "a calculated one, made by putting other elements into a structure from the Materials Project or the Crystallography Open Database and relaxing it with the learned potential PET-OMat"}, "ground_state": {"method": "r²SCAN+U", "program": "dft", "energy_above_hull_meV_per_atom": 2}, "notes_on_the_results": {"notes": ["By their coarse meshes of k-points, the list's energies can be several meV off.", "Spins are opposed in 2/3 of the Cr–Cr pairs at 5.73 Å and in 2/3 at 5.79 Å. The spins form alternating (012) layers, 4.1 Å apart.", "This is the lowest state found from five collinear starts. The list's distances and energies, per Cr, are from rougher runs with fewer k-points, on the structure relaxed from parallel spins. With the full k-points, and relaxed only where that promised a gain, this state lies 1.8 meV per Cr below parallel spins. Relaxing this order promised next to no gain, so its structure is the one to which the parallel start relaxed. The list leaves out the state without moments, which lies at +3568."]}}